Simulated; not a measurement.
{"material": "amorphous Si₀.₆Sc₀.₄O₁.₈ on 4H-SiC", "family": "amorphous insulators on GaN and silicon carbide", "design": {"channel": "4H-SiC", "host": "Si", "guest": "Sc", "share": 0.4, "nitrogen": 0}, "what": "one periodic stack of amorphous Si₀.₆Sc₀.₄O₁.₈ and 4H-SiC(0001), with two interfaces", "formula": "Sc14C120H24O75Si141", "method": "Quenched from the melt with the learned potential PET-MAD, and partly relaxed in r²SCAN with the channel's inner planes held. The barriers use this stack's line-up, HSE06 edges for the channel, and dielectric-dependent PBE0 edges for the vibrating glass. The channel is two mirrored halves, whose backs are capped with hydrogen and face each other across a gap.", "check_against_measurements": {"summary": "Barriers for holes were compared with 18 photoemission values from three groups, mostly of simple oxides on GaN. A change of insulator within one group's values was 0.63 eV off, against 1.03 eV for predicting no change, but among the metal oxides alone it was hardly better than predicting no change. Barriers for electrons failed the same check (1.6 eV off, no better than no change), and oxynitrides, the interface's own dipole and the other properties are unchecked.", "properties": {"barrier for holes": {"bar": "missed, with an error in a change of 0.63 eV, where 0.5 was allowed and predicting no change gives 1.03", "least_change_taken_as_resolved": "0.65 eV"}}, "failed": {"barrier for electrons": "an error in a change of 1.63 eV, against a bar of 0.50 and 1.60 for predicting no change"}}, "caveats": ["The hybrid's gaps of these glasses can miss those of real films by about 2 eV either way. Silica's is 9.9 eV against a measured 8.9 (Afanas'ev and Stesmans, 2000), and MgO's barriers on GaN are 2.3 eV for holes and 0.1 for electrons, against a measured 1.2 and 2.8 (Supardan and colleagues, 2019)."], "caution": "Some of these results are doubtful; see the notes after them.", "against_photoemission": "This very pair wasn't compared. In the check's SiO₂ on 4H-SiC, the insulator's conduction edge over the channel's valence edge is 0.13 eV above one group's measured value, and the barrier for holes is 0.88 eV above one group's measured value. This design may miss by another amount.", "quench_ps": 13.8, "barriers_ev": {"electrons": 1.252, "holes": 3.464}, "r2scan_gap_at_one_k_point_ev": 2.087, "largest_force_left_ev_angstrom": 0.248, "structure_from_learned_potential": {"lattice_angstrom": [[9.228, 5.328, 0.0], [-9.228, 5.328, 0.0], [0.0, 0.0, 44.957]], "sites_fractional": [["Si", 0.0019, 0.5008, 0.6087], ["Si", 0.1706, 0.8327, 0.609], ["Si", 0.0002, 0.9989, 0.6102], ["Si", 0.1658, 0.3324, 0.6107], ["Si", 0.3421, 0.6646, 0.6098], ["Si", 0.3351, 0.1621, 0.6096], ["Si", 0.5036, 0.4961, 0.6096], ["Si", 0.6744, 0.8347, 0.6103], ["Si", 0.4991, 0.998, 0.6076], ["Si", 0.6687, 0.3321, 0.6076], ["Si", 0.833, 0.661, 0.609], ["Si", 0.8323, 0.1691, 0.6095], ["C", 0.1733, 0.667, 0.5961], ["C", 0.3334, 0.9982, 0.5938], ["C", 0.168, 0.1651, 0.5971], ["C", 0.336, 0.4962, 0.5961], ["C", 0.5062, 0.8333, 0.596], ["C", 0.4996, 0.3295, 0.5951], ["C", 0.6681, 0.666, 0.5957], ["C", 0.836, 0.0024, 0.5959], ["C", 0.6663, 0.165, 0.595], ["C", 0.8351, 0.4988, 0.5941], ["C", 0.0005, 0.8307, 0.5967], ["C", 0.0002, 0.3323, 0.5954], ["Si", 0.1682, 0.6669, 0.5538], ["Si", 0.3331, 0.9998, 0.5528], ["Si", 0.1668, 0.1664, 0.5542], ["Si", 0.3337, 0.4991, 0.5539], ["Si", 0.5011, 0.833, 0.5537], ["Si", 0.4994, 0.3325, 0.5533], ["Si", 0.6666, 0.6666, 0.5537], ["Si", 0.8338, 0.0006, 0.5537], ["Si", 0.6667, 0.1666, 0.5531], ["Si", 0.8336, 0.4999, 0.5529], ["Si", 0.9999, 0.8328, 0.5539], ["Si", 0.9999, 0.3329, 0.5537], ["C", 0.1667, 0.5, 0.5397], ["C", 0.3333, 0.8333, 0.5397], ["C", 0.1667, 1.0, 0.5397], ["C", 0.3333, 0.3333, 0.5397], ["C", 0.5, 0.6667, 0.5397], ["C", 0.5, 0.1667, 0.5397], ["C", 0.6667, 0.5, 0.5397], ["C", 0.8333, 0.8333, 0.5397], ["C", 0.6667, 1.0, 0.5397], ["C", 0.8333, 0.3333, 0.5397], ["C", 0.0, 0.6667, 0.5397], ["C", 0.0, 0.1667, 0.5397], ["Si", 0.1667, 0.5, 0.4976], ["Si", 0.3333, 0.8333, 0.4976], ["Si", 0.1667, 1.0, 0.4976], ["Si", 0.3333, 0.3333, 0.4976], ["Si", 0.5, 0.6667, 0.4976], ["Si", 0.5, 0.1667, 0.4976], ["Si", 0.6667, 0.5, 0.4976], ["Si", 0.8333, 0.8333, 0.4976], ["Si", 0.6667, 1.0, 0.4976], ["Si", 0.8333, 0.3333, 0.4976], ["Si", 0.0, 0.6667, 0.4976], ["Si", 0.0, 0.1667, 0.4976], ["C", 0.1667, 0.6667, 0.4835], ["C", 0.3333, 0.0, 0.4835], ["C", 0.1667, 0.1667, 0.4835], ["C", 0.3333, 0.5, 0.4835], ["C", 0.5, 0.8333, 0.4835], ["C", 0.5, 0.3333, 0.4835], ["C", 0.6667, 0.6667, 0.4835], ["C", 0.8333, 0.0, 0.4835], ["C", 0.6667, 0.1667, 0.4835], ["C", 0.8333, 0.5, 0.4835], ["C", 0.0, 0.8333, 0.4835], ["C", 0.0, 0.3333, 0.4835], ["Si", 0.1667, 0.6667, 0.4415], ["Si", 0.3333, 0.0, 0.4415], ["Si", 0.1667, 0.1667, 0.4415], ["Si", 0.3333, 0.5, 0.4415], ["Si", 0.5, 0.8333, 0.4415], ["Si", 0.5, 0.3333, 0.4415], ["Si", 0.6667, 0.6667, 0.4415], ["Si", 0.8333, 0.0, 0.4415], ["Si", 0.6667, 0.1667, 0.4415], ["Si", 0.8333, 0.5, 0.4415], ["Si", 0.0, 0.8333, 0.4415], ["Si", 0.0, 0.3333, 0.4415], ["C", 1.0, 0.5, 0.4277], ["C", 0.1667, 0.8333, 0.4277], ["C", 0.0, 0.0, 0.4277], ["C", 0.1667, 0.3333, 0.4277], ["C", 0.3333, 0.6667, 0.4277], ["C", 0.3333, 0.1667, 0.4277], ["C", 0.5, 0.5, 0.4277], ["C", 0.6667, 0.8333, 0.4277], ["C", 0.5, 1.0, 0.4277], ["C", 0.6667, 0.3333, 0.4277], ["C", 0.8333, 0.6667, 0.4277], ["C", 0.8333, 0.1667, 0.4277], ["Si", 1.0, 0.5, 0.3855], ["Si", 0.1667, 0.8333, 0.3855], ["Si", 0.0, 0.0, 0.3855], ["Si", 0.1667, 0.3333, 0.3855], ["Si", 0.3333, 0.6667, 0.3855], ["Si", 0.3333, 0.1667, 0.3855], ["Si", 0.5, 0.5, 0.3855], ["Si", 0.6667, 0.8333, 0.3855], ["Si", 0.5, 1.0, 0.3855], ["Si", 0.6667, 0.3333, 0.3855], ["Si", 0.8333, 0.6667, 0.3855], ["Si", 0.8333, 0.1667, 0.3855], ["C", 0.1667, 0.6667, 0.3715], ["C", 0.3333, 0.0, 0.3715], ["C", 0.1667, 0.1667, 0.3715], ["C", 0.3333, 0.5, 0.3715], ["C", 0.5, 0.8333, 0.3715], ["C", 0.5, 0.3333, 0.3715], ["C", 0.6667, 0.6667, 0.3715], ["C", 0.8333, 0.0, 0.3715], ["C", 0.6667, 0.1667, 0.3715], ["C", 0.8333, 0.5, 0.3715], ["C", 0.0, 0.8333, 0.3715], ["C", 0.0, 0.3333, 0.3715], ["H", 0.1667, 0.6667, 0.3477], ["H", 0.3333, 0.0, 0.3477], ["H", 0.1667, 0.1667, 0.3477], ["H", 0.3333, 0.5, 0.3477], ["H", 0.5, 0.8333, 0.3477], ["H", 0.5, 0.3333, 0.3477], ["H", 0.6667, 0.6667, 0.3477], ["H", 0.8333, 0.0, 0.3477], ["H", 0.6667, 0.1667, 0.3477], ["H", 0.8333, 0.5, 0.3477], ["H", 0.0, 0.8333, 0.3477], ["H", 0.0, 0.3333, 0.3477], ["Si", 0.9978, 0.5021, 0.9992], ["Si", 0.1673, 0.8379, 0.0015], ["Si", 0.0016, 0.0051, 0.0014], ["Si", 0.1674, 0.3403, 0.9989], ["Si", 0.3279, 0.6704, 0.9976], ["Si", 0.3383, 0.1763, 0.9971], ["Si", 0.5004, 0.507, 0.0003], ["Si", 0.6656, 0.8369, 0.9986], ["Si", 0.4975, 0.0049, 0.9971], ["Si", 0.6679, 0.3377, 0.0], ["Si", 0.8357, 0.6718, 0.0009], ["Si", 0.8318, 0.1694, 0.0012], ["C", 0.1647, 0.6696, 0.014], ["C", 0.3346, 0.007, 0.0127], ["C", 0.17, 0.1733, 0.0126], ["C", 0.332, 0.5063, 0.0136], ["C", 0.4978, 0.8372, 0.0118], ["C", 0.5007, 0.3384, 0.0137], ["C", 0.6685, 0.6725, 0.0136], ["C", 0.8326, 0.0021, 0.0139], ["C", 0.6638, 0.1676, 0.0137], ["C", 0.8333, 0.5038, 0.0139], ["C", 0.0013, 0.8381, 0.0155], ["C", 0.9997, 0.3359, 0.0139], ["Si", 0.1665, 0.6669, 0.0558], ["Si", 0.3342, 0.0019, 0.0554], ["Si", 0.1681, 0.1683, 0.0554], ["Si", 0.3328, 0.5014, 0.0555], ["Si", 0.4993, 0.834, 0.0549], ["Si", 0.4997, 0.3338, 0.0556], ["Si", 0.6669, 0.6678, 0.0558], ["Si", 0.8328, 0.9999, 0.056], ["Si", 0.6655, 0.1662, 0.0557], ["Si", 0.8334, 0.5006, 0.0559], ["Si", 0.0003, 0.8339, 0.0567], ["Si", 0.0003, 0.3339, 0.0558], ["C", 0.1667, 0.5, 0.0699], ["C", 0.3333, 0.8333, 0.0699], ["C", 0.1667, 1.0, 0.0699], ["C", 0.3333, 0.3333, 0.0699], ["C", 0.5, 0.6667, 0.0699], ["C", 0.5, 0.1667, 0.0699], ["C", 0.6667, 0.5, 0.0699], ["C", 0.8333, 0.8333, 0.0699], ["C", 0.6667, 1.0, 0.0699], ["C", 0.8333, 0.3333, 0.0699], ["C", 0.0, 0.6667, 0.0699], ["C", 0.0, 0.1667, 0.0699], ["Si", 0.1667, 0.5, 0.112], ["Si", 0.3333, 0.8333, 0.112], ["Si", 0.1667, 1.0, 0.112], ["Si", 0.3333, 0.3333, 0.112], ["Si", 0.5, 0.6667, 0.112], ["Si", 0.5, 0.1667, 0.112], ["Si", 0.6667, 0.5, 0.112], ["Si", 0.8333, 0.8333, 0.112], ["Si", 0.6667, 1.0, 0.112], ["Si", 0.8333, 0.3333, 0.112], ["Si", 0.0, 0.6667, 0.112], ["Si", 0.0, 0.1667, 0.112], ["C", 0.1667, 0.6667, 0.126], ["C", 0.3333, 0.0, 0.126], ["C", 0.1667, 0.1667, 0.126], ["C", 0.3333, 0.5, 0.126], ["C", 0.5, 0.8333, 0.126], ["C", 0.5, 0.3333, 0.126], ["C", 0.6667, 0.6667, 0.126], ["C", 0.8333, 0.0, 0.126], ["C", 0.6667, 0.1667, 0.126], ["C", 0.8333, 0.5, 0.126], ["C", 0.0, 0.8333, 0.126], ["C", 0.0, 0.3333, 0.126], ["Si", 0.1667, 0.6667, 0.168], ["Si", 0.3333, 0.0, 0.168], ["Si", 0.1667, 0.1667, 0.168], ["Si", 0.3333, 0.5, 0.168], ["Si", 0.5, 0.8333, 0.168], ["Si", 0.5, 0.3333, 0.168], ["Si", 0.6667, 0.6667, 0.168], ["Si", 0.8333, 0.0, 0.168], ["Si", 0.6667, 0.1667, 0.168], ["Si", 0.8333, 0.5, 0.168], ["Si", 0.0, 0.8333, 0.168], ["Si", 0.0, 0.3333, 0.168], ["C", 1.0, 0.5, 0.1819], ["C", 0.1667, 0.8333, 0.1819], ["C", 0.0, 0.0, 0.1819], ["C", 0.1667, 0.3333, 0.1819], ["C", 0.3333, 0.6667, 0.1819], ["C", 0.3333, 0.1667, 0.1819], ["C", 0.5, 0.5, 0.1819], ["C", 0.6667, 0.8333, 0.1819], ["C", 0.5, 1.0, 0.1819], ["C", 0.6667, 0.3333, 0.1819], ["C", 0.8333, 0.6667, 0.1819], ["C", 0.8333, 0.1667, 0.1819], ["Si", 1.0, 0.5, 0.224], ["Si", 0.1667, 0.8333, 0.224], ["Si", 0.0, 0.0, 0.224], ["Si", 0.1667, 0.3333, 0.224], ["Si", 0.3333, 0.6667, 0.224], ["Si", 0.3333, 0.1667, 0.224], ["Si", 0.5, 0.5, 0.224], ["Si", 0.6667, 0.8333, 0.224], ["Si", 0.5, 1.0, 0.224], ["Si", 0.6667, 0.3333, 0.224], ["Si", 0.8333, 0.6667, 0.224], ["Si", 0.8333, 0.1667, 0.224], ["C", 0.1667, 0.6667, 0.2381], ["C", 0.3333, 0.0, 0.2381], ["C", 0.1667, 0.1667, 0.2381], ["C", 0.3333, 0.5, 0.2381], ["C", 0.5, 0.8333, 0.2381], ["C", 0.5, 0.3333, 0.2381], ["C", 0.6667, 0.6667, 0.2381], ["C", 0.8333, 0.0, 0.2381], ["C", 0.6667, 0.1667, 0.2381], ["C", 0.8333, 0.5, 0.2381], ["C", 0.0, 0.8333, 0.2381], ["C", 0.0, 0.3333, 0.2381], ["H", 0.1667, 0.6667, 0.2619], ["H", 0.3333, 0.0, 0.2619], ["H", 0.1667, 0.1667, 0.2619], ["H", 0.3333, 0.5, 0.2619], ["H", 0.5, 0.8333, 0.2619], ["H", 0.5, 0.3333, 0.2619], ["H", 0.6667, 0.6667, 0.2619], ["H", 0.8333, 0.0, 0.2619], ["H", 0.6667, 0.1667, 0.2619], ["H", 0.8333, 0.5, 0.2619], ["H", 0.0, 0.8333, 0.2619], ["H", 0.0, 0.3333, 0.2619], ["O", 0.8618, 0.6663, 0.7408], ["Sc", 0.4066, 0.0685, 0.8028], ["O", 0.304, 0.1026, 0.8421], ["O", 0.6707, 0.3315, 0.9642], ["O", 0.0431, 0.5827, 0.8374], ["O", 0.7013, 0.8441, 0.6469], ["Si", 0.6857, 0.2787, 0.7852], ["O", 0.1246, 0.1856, 0.8221], ["O", 0.0178, 0.8549, 0.9182], ["O", 0.8891, 0.1118, 0.7894], ["Sc", 0.5448, 0.2146, 0.9342], ["O", 0.8121, 0.6347, 0.6453], ["O", 0.5299, 0.4881, 0.6458], ["Si", 0.0581, 0.2158, 0.792], ["O", 0.0869, 0.8338, 0.867], ["O", 0.1774, 0.3519, 0.9623], ["O", 0.3144, 0.6193, 0.8393], ["O", 0.3048, 0.5033, 0.9118], ["O", 0.7435, 0.6318, 0.7981], ["Si", 0.905, 0.8337, 0.7279], ["Si", 0.7868, 0.1605, 0.6818], ["O", 0.695, 0.3266, 0.7507], ["Si", 0.1503, 0.5298, 0.7678], ["Si", 0.2086, 0.1075, 0.7473], ["Sc", 0.8456, 0.4549, 0.7248], ["O", 0.0028, 0.5091, 0.6442], ["O", 0.3101, 0.5651, 0.7552], ["Sc", 0.3815, 0.5669, 0.7998], ["O", 0.9974, 0.494, 0.9636], ["O", 0.1547, 0.8451, 0.9644], ["O", 0.3529, 0.9722, 0.6941], ["O", 0.6883, 0.9892, 0.8443], ["O", 0.9837, 0.9893, 0.6467], ["Si", 0.8226, 0.1638, 0.9302], ["O", 0.5437, 0.7564, 0.7877], ["O", 0.7581, 0.4286, 0.8486], ["O", 0.6097, 0.1015, 0.7901], ["O", 0.9176, 0.2987, 0.8488], ["Sc", 0.7906, 0.1337, 0.8735], ["O", 0.6732, 0.4651, 0.6946], ["O", 0.8445, 0.6082, 0.8942], ["O", 0.2769, 0.3039, 0.8734], ["O", 0.4812, 0.0087, 0.9599], ["O", 0.213, 0.6682, 0.7916], ["Sc", 0.6924, 0.9723, 0.8027], ["Sc", 0.3807, 0.5229, 0.8733], ["O", 0.5686, 0.5556, 0.7514], ["Si", 0.6761, 0.57, 0.8994], ["O", 0.004, 0.9891, 0.9649], ["Sc", 0.4817, 0.4183, 0.7167], ["Si", 0.0161, 0.7301, 0.8972], ["O", 0.357, 0.1985, 0.9599], ["O", 0.1208, 0.3951, 0.7908], ["O", 0.3732, 0.6612, 0.6452], ["O", 0.673, 0.3469, 0.6439], ["Si", 0.6529, 0.838, 0.9265], ["O", 0.0292, 0.5091, 0.7453], ["Si", 0.8441, 0.9224, 0.6688], ["Sc", 0.5054, 0.7349, 0.7422], ["O", 0.3062, 0.6762, 0.9613], ["Si", 0.2584, 0.9485, 0.8636], ["O", 0.1922, 0.8539, 0.6454], ["Sc", 0.3438, 0.8345, 0.9306], ["Sc", 0.0775, 0.4302, 0.6727], ["O", 0.4842, 0.9132, 0.7418], ["Si", 0.2727, 0.2467, 0.8409], ["Si", 0.3378, 0.993, 0.6589], ["O", 0.5614, 0.4104, 0.9135], ["O", 0.3385, 0.1382, 0.6462], ["O", 0.7751, 0.8262, 0.7504], ["O", 0.5545, 0.2919, 0.8017], ["O", 0.2832, 0.0509, 0.7712], ["O", 0.8865, 0.3207, 0.6962], ["O", 0.0679, 0.961, 0.7322], ["O", 0.6662, 0.8429, 0.9624], ["O", 0.4975, 0.5161, 0.9646], ["Si", 0.4885, 0.9583, 0.7078], ["O", 0.9668, 0.2824, 0.9135], ["O", 0.6938, 0.1773, 0.912], ["Si", 0.3836, 0.657, 0.6812], ["O", 0.4523, 0.5713, 0.6985], ["O", 0.6822, 0.7118, 0.9143], ["O", 0.4982, 0.8211, 0.693], ["O", 0.3506, 0.9828, 0.8932], ["Si", 0.8934, 0.4219, 0.835], ["Si", 0.6744, 0.487, 0.6591], ["O", 0.1387, 0.1942, 0.7635], ["O", 0.3242, 0.2208, 0.7238], ["O", 0.8156, 0.1762, 0.6458], ["O", 0.2928, 0.863, 0.8343], ["O", 0.8629, 0.6981, 0.9645], ["O", 0.8551, 0.8166, 0.6936], ["O", 0.5046, 0.8192, 0.9129], ["O", 0.4794, 0.9949, 0.6437], ["O", 0.126, 0.6743, 0.9087], ["O", 0.8452, 0.3816, 0.7994], ["Sc", 0.1175, 0.4784, 0.9331], ["O", 0.3942, 0.4002, 0.8228], ["Si", 0.0065, 0.8461, 0.9533], ["Si", 0.7307, 0.6595, 0.7642], ["Si", 0.2098, 0.6829, 0.828], ["O", 0.2233, 0.5993, 0.6932], ["O", 0.6298, 0.1045, 0.696], ["O", 0.825, 0.1602, 0.9651], ["O", 0.8417, 0.0462, 0.6897], ["Sc", 0.3579, 0.3792, 0.9384], ["Sc", 0.6306, 0.4793, 0.829], ["O", 0.7863, 0.0031, 0.9151], ["O", 0.5942, 0.5644, 0.8668], ["O", 0.1575, 0.3391, 0.6464]]}, "structure_after_r2scan": {"lattice_angstrom": [[9.228, 5.328, 0.0], [-9.228, 5.328, 0.0], [0.0, 0.0, 44.957]], "sites_fractional": [["Si", 0.9989, 0.4984, 0.6091], ["Si", 0.1677, 0.8304, 0.6091], ["Si", 0.997, 0.9957, 0.6107], ["Si", 0.1638, 0.3302, 0.6112], ["Si", 0.3376, 0.6622, 0.6095], ["Si", 0.3328, 0.1607, 0.6097], ["Si", 0.5008, 0.4942, 0.6097], ["Si", 0.6708, 0.8316, 0.6102], ["Si", 0.4968, 0.996, 0.608], ["Si", 0.6664, 0.3297, 0.6077], ["Si", 0.8301, 0.6582, 0.6093], ["Si", 0.8289, 0.1652, 0.6098], ["C", 0.1699, 0.6647, 0.5962], ["C", 0.3314, 0.9965, 0.5941], ["C", 0.1654, 0.1628, 0.5976], ["C", 0.3335, 0.4943, 0.5963], ["C", 0.503, 0.8311, 0.5963], ["C", 0.4976, 0.328, 0.5953], ["C", 0.6658, 0.6638, 0.5958], ["C", 0.8336, 0.9998, 0.5962], ["C", 0.664, 0.1627, 0.5952], ["C", 0.833, 0.4967, 0.5943], ["C", 0.9979, 0.8286, 0.597], ["C", 0.9977, 0.3298, 0.596], ["Si", 0.1676, 0.6665, 0.5538], ["Si", 0.3329, 0.9996, 0.5529], ["Si", 0.1662, 0.166, 0.5543], ["Si", 0.3333, 0.4986, 0.5539], ["Si", 0.5008, 0.8328, 0.5537], ["Si", 0.499, 0.3321, 0.5534], ["Si", 0.6662, 0.6662, 0.5537], ["Si", 0.8335, 0.0003, 0.5538], ["Si", 0.6663, 0.1662, 0.5532], ["Si", 0.8334, 0.4996, 0.553], ["Si", 0.9994, 0.8323, 0.554], ["Si", 0.9994, 0.3324, 0.5539], ["C", 0.1667, 0.5, 0.5397], ["C", 0.3333, 0.8333, 0.5397], ["C", 0.1667, 1.0, 0.5397], ["C", 0.3333, 0.3333, 0.5397], ["C", 0.5, 0.6667, 0.5397], ["C", 0.5, 0.1667, 0.5397], ["C", 0.6667, 0.5, 0.5397], ["C", 0.8333, 0.8333, 0.5397], ["C", 0.6667, 1.0, 0.5397], ["C", 0.8333, 0.3333, 0.5397], ["C", 0.0, 0.6667, 0.5397], ["C", 0.0, 0.1667, 0.5397], ["Si", 0.1667, 0.5, 0.4976], ["Si", 0.3333, 0.8333, 0.4976], ["Si", 0.1667, 1.0, 0.4976], ["Si", 0.3333, 0.3333, 0.4976], ["Si", 0.5, 0.6667, 0.4976], ["Si", 0.5, 0.1667, 0.4976], ["Si", 0.6667, 0.5, 0.4976], ["Si", 0.8333, 0.8333, 0.4976], ["Si", 0.6667, 1.0, 0.4976], ["Si", 0.8333, 0.3333, 0.4976], ["Si", 0.0, 0.6667, 0.4976], ["Si", 0.0, 0.1667, 0.4976], ["C", 0.1667, 0.6667, 0.4835], ["C", 0.3333, 0.0, 0.4835], ["C", 0.1667, 0.1667, 0.4835], ["C", 0.3333, 0.5, 0.4835], ["C", 0.5, 0.8333, 0.4835], ["C", 0.5, 0.3333, 0.4835], ["C", 0.6667, 0.6667, 0.4835], ["C", 0.8333, 0.0, 0.4835], ["C", 0.6667, 0.1667, 0.4835], ["C", 0.8333, 0.5, 0.4835], ["C", 0.0, 0.8333, 0.4835], ["C", 0.0, 0.3333, 0.4835], ["Si", 0.1667, 0.6667, 0.4415], ["Si", 0.3333, 0.0, 0.4415], ["Si", 0.1667, 0.1667, 0.4415], ["Si", 0.3333, 0.5, 0.4415], ["Si", 0.5, 0.8333, 0.4415], ["Si", 0.5, 0.3333, 0.4415], ["Si", 0.6667, 0.6667, 0.4415], ["Si", 0.8333, 0.0, 0.4415], ["Si", 0.6667, 0.1667, 0.4415], ["Si", 0.8333, 0.5, 0.4415], ["Si", 0.0, 0.8333, 0.4415], ["Si", 0.0, 0.3333, 0.4415], ["C", 1.0, 0.5, 0.4277], ["C", 0.1667, 0.8333, 0.4277], ["C", 0.0, 0.0, 0.4277], ["C", 0.1667, 0.3333, 0.4277], ["C", 0.3333, 0.6667, 0.4277], ["C", 0.3333, 0.1667, 0.4277], ["C", 0.5, 0.5, 0.4277], ["C", 0.6667, 0.8333, 0.4277], ["C", 0.5, 1.0, 0.4277], ["C", 0.6667, 0.3333, 0.4277], ["C", 0.8333, 0.6667, 0.4277], ["C", 0.8333, 0.1667, 0.4277], ["Si", 1.0, 0.5, 0.3855], ["Si", 0.1667, 0.8333, 0.3855], ["Si", 0.0, 0.0, 0.3855], ["Si", 0.1667, 0.3333, 0.3855], ["Si", 0.3333, 0.6667, 0.3855], ["Si", 0.3333, 0.1667, 0.3855], ["Si", 0.5, 0.5, 0.3855], ["Si", 0.6667, 0.8333, 0.3855], ["Si", 0.5, 1.0, 0.3855], ["Si", 0.6667, 0.3333, 0.3855], ["Si", 0.8333, 0.6667, 0.3855], ["Si", 0.8333, 0.1667, 0.3855], ["C", 0.1667, 0.6667, 0.3715], ["C", 0.3333, 0.0, 0.3715], ["C", 0.1667, 0.1667, 0.3715], ["C", 0.3333, 0.5, 0.3715], ["C", 0.5, 0.8333, 0.3715], ["C", 0.5, 0.3333, 0.3715], ["C", 0.6667, 0.6667, 0.3715], ["C", 0.8333, 0.0, 0.3715], ["C", 0.6667, 0.1667, 0.3715], ["C", 0.8333, 0.5, 0.3715], ["C", 0.0, 0.8333, 0.3715], ["C", 0.0, 0.3333, 0.3715], ["H", 0.1667, 0.6667, 0.3477], ["H", 0.3333, 0.0, 0.3477], ["H", 0.1667, 0.1667, 0.3477], ["H", 0.3333, 0.5, 0.3477], ["H", 0.5, 0.8333, 0.3477], ["H", 0.5, 0.3333, 0.3477], ["H", 0.6667, 0.6667, 0.3477], ["H", 0.8333, 0.0, 0.3477], ["H", 0.6667, 0.1667, 0.3477], ["H", 0.8333, 0.5, 0.3477], ["H", 0.0, 0.8333, 0.3477], ["H", 0.0, 0.3333, 0.3477], ["Si", 0.9993, 0.5026, 0.9999], ["Si", 0.168, 0.8378, 0.002], ["Si", 0.0022, 0.0049, 0.0016], ["Si", 0.1683, 0.3405, 0.9996], ["Si", 0.3301, 0.671, 0.998], ["Si", 0.3384, 0.176, 0.9982], ["Si", 0.5013, 0.507, 0.0008], ["Si", 0.6673, 0.8371, 0.9989], ["Si", 0.4978, 0.0049, 0.9978], ["Si", 0.6696, 0.3391, 0.0011], ["Si", 0.8365, 0.6717, 0.0013], ["Si", 0.8326, 0.1692, 0.0002], ["C", 0.1666, 0.6703, 0.0141], ["C", 0.3348, 0.0067, 0.0132], ["C", 0.1699, 0.173, 0.0129], ["C", 0.3333, 0.5067, 0.0139], ["C", 0.4998, 0.8377, 0.0118], ["C", 0.5018, 0.3388, 0.0142], ["C", 0.6694, 0.6727, 0.0137], ["C", 0.8335, 0.0027, 0.0136], ["C", 0.6655, 0.1681, 0.0135], ["C", 0.8349, 0.5048, 0.0144], ["C", 0.0021, 0.8382, 0.0157], ["C", 0.9996, 0.3351, 0.0137], ["Si", 0.1667, 0.6669, 0.0559], ["Si", 0.3341, 0.0018, 0.0556], ["Si", 0.1679, 0.1681, 0.0555], ["Si", 0.3329, 0.5015, 0.0557], ["Si", 0.4996, 0.834, 0.055], ["Si", 0.4998, 0.3338, 0.0559], ["Si", 0.6671, 0.6677, 0.0558], ["Si", 0.833, 0.0001, 0.0558], ["Si", 0.6659, 0.1661, 0.0556], ["Si", 0.8336, 0.5008, 0.0561], ["Si", 0.0003, 0.8338, 0.0568], ["Si", 1.0, 0.3334, 0.0557], ["C", 0.1667, 0.5, 0.0699], ["C", 0.3333, 0.8333, 0.0699], ["C", 0.1667, 1.0, 0.0699], ["C", 0.3333, 0.3333, 0.0699], ["C", 0.5, 0.6667, 0.0699], ["C", 0.5, 0.1667, 0.0699], ["C", 0.6667, 0.5, 0.0699], ["C", 0.8333, 0.8333, 0.0699], ["C", 0.6667, 1.0, 0.0699], ["C", 0.8333, 0.3333, 0.0699], ["C", 0.0, 0.6667, 0.0699], ["C", 0.0, 0.1667, 0.0699], ["Si", 0.1667, 0.5, 0.112], ["Si", 0.3333, 0.8333, 0.112], ["Si", 0.1667, 1.0, 0.112], ["Si", 0.3333, 0.3333, 0.112], ["Si", 0.5, 0.6667, 0.112], ["Si", 0.5, 0.1667, 0.112], ["Si", 0.6667, 0.5, 0.112], ["Si", 0.8333, 0.8333, 0.112], ["Si", 0.6667, 1.0, 0.112], ["Si", 0.8333, 0.3333, 0.112], ["Si", 0.0, 0.6667, 0.112], ["Si", 0.0, 0.1667, 0.112], ["C", 0.1667, 0.6667, 0.126], ["C", 0.3333, 0.0, 0.126], ["C", 0.1667, 0.1667, 0.126], ["C", 0.3333, 0.5, 0.126], ["C", 0.5, 0.8333, 0.126], ["C", 0.5, 0.3333, 0.126], ["C", 0.6667, 0.6667, 0.126], ["C", 0.8333, 0.0, 0.126], ["C", 0.6667, 0.1667, 0.126], ["C", 0.8333, 0.5, 0.126], ["C", 0.0, 0.8333, 0.126], ["C", 0.0, 0.3333, 0.126], ["Si", 0.1667, 0.6667, 0.168], ["Si", 0.3333, 0.0, 0.168], ["Si", 0.1667, 0.1667, 0.168], ["Si", 0.3333, 0.5, 0.168], ["Si", 0.5, 0.8333, 0.168], ["Si", 0.5, 0.3333, 0.168], ["Si", 0.6667, 0.6667, 0.168], ["Si", 0.8333, 0.0, 0.168], ["Si", 0.6667, 0.1667, 0.168], ["Si", 0.8333, 0.5, 0.168], ["Si", 0.0, 0.8333, 0.168], ["Si", 0.0, 0.3333, 0.168], ["C", 1.0, 0.5, 0.1819], ["C", 0.1667, 0.8333, 0.1819], ["C", 0.0, 0.0, 0.1819], ["C", 0.1667, 0.3333, 0.1819], ["C", 0.3333, 0.6667, 0.1819], ["C", 0.3333, 0.1667, 0.1819], ["C", 0.5, 0.5, 0.1819], ["C", 0.6667, 0.8333, 0.1819], ["C", 0.5, 1.0, 0.1819], ["C", 0.6667, 0.3333, 0.1819], ["C", 0.8333, 0.6667, 0.1819], ["C", 0.8333, 0.1667, 0.1819], ["Si", 1.0, 0.5, 0.224], ["Si", 0.1667, 0.8333, 0.224], ["Si", 0.0, 0.0, 0.224], ["Si", 0.1667, 0.3333, 0.224], ["Si", 0.3333, 0.6667, 0.224], ["Si", 0.3333, 0.1667, 0.224], ["Si", 0.5, 0.5, 0.224], ["Si", 0.6667, 0.8333, 0.224], ["Si", 0.5, 1.0, 0.224], ["Si", 0.6667, 0.3333, 0.224], ["Si", 0.8333, 0.6667, 0.224], ["Si", 0.8333, 0.1667, 0.224], ["C", 0.1667, 0.6667, 0.2381], ["C", 0.3333, 0.0, 0.2381], ["C", 0.1667, 0.1667, 0.2381], ["C", 0.3333, 0.5, 0.2381], ["C", 0.5, 0.8333, 0.2381], ["C", 0.5, 0.3333, 0.2381], ["C", 0.6667, 0.6667, 0.2381], ["C", 0.8333, 0.0, 0.2381], ["C", 0.6667, 0.1667, 0.2381], ["C", 0.8333, 0.5, 0.2381], ["C", 0.0, 0.8333, 0.2381], ["C", 0.0, 0.3333, 0.2381], ["H", 0.1667, 0.6667, 0.2619], ["H", 0.3333, 0.0, 0.2619], ["H", 0.1667, 0.1667, 0.2619], ["H", 0.3333, 0.5, 0.2619], ["H", 0.5, 0.8333, 0.2619], ["H", 0.5, 0.3333, 0.2619], ["H", 0.6667, 0.6667, 0.2619], ["H", 0.8333, 0.0, 0.2619], ["H", 0.6667, 0.1667, 0.2619], ["H", 0.8333, 0.5, 0.2619], ["H", 0.0, 0.8333, 0.2619], ["H", 0.0, 0.3333, 0.2619], ["O", 0.842, 0.6422, 0.7401], ["Sc", 0.3942, 0.0326, 0.7993], ["O", 0.2957, 0.0648, 0.8394], ["O", 0.6753, 0.3376, 0.9652], ["O", 0.0294, 0.512, 0.8437], ["O", 0.6937, 0.8379, 0.6471], ["Si", 0.6768, 0.2476, 0.7866], ["O", 0.1156, 0.1508, 0.8217], ["O", 0.0186, 0.8505, 0.9182], ["O", 0.8706, 0.0732, 0.7941], ["Sc", 0.5462, 0.2199, 0.9366], ["O", 0.8071, 0.6297, 0.6459], ["O", 0.5242, 0.4848, 0.6464], ["Si", 0.0395, 0.1784, 0.793], ["O", 0.0785, 0.8138, 0.8671], ["O", 0.1811, 0.3542, 0.9631], ["O", 0.3012, 0.5754, 0.8365], ["O", 0.3062, 0.4936, 0.91], ["O", 0.7159, 0.6006, 0.7969], ["Si", 0.8878, 0.8114, 0.7277], ["Si", 0.7762, 0.147, 0.6821], ["O", 0.6884, 0.3096, 0.7533], ["Si", 0.1205, 0.49, 0.7695], ["Si", 0.1913, 0.0849, 0.7457], ["Sc", 0.8271, 0.4327, 0.725], ["O", 0.9976, 0.5046, 0.6447], ["O", 0.2825, 0.5333, 0.7564], ["Sc", 0.3709, 0.5261, 0.7976], ["O", 0.001, 0.4977, 0.9644], ["O", 0.1565, 0.8448, 0.9647], ["O", 0.3456, 0.9709, 0.6941], ["O", 0.6071, 0.9221, 0.8423], ["O", 0.9778, 0.9825, 0.6474], ["Si", 0.8291, 0.1709, 0.9286], ["O", 0.5187, 0.7239, 0.7854], ["O", 0.7475, 0.4121, 0.8511], ["O", 0.5989, 0.0697, 0.7877], ["O", 0.8285, 0.2171, 0.8556], ["Sc", 0.6717, 0.0445, 0.8769], ["O", 0.6588, 0.4535, 0.6946], ["O", 0.8393, 0.5999, 0.8958], ["O", 0.2715, 0.2647, 0.8728], ["O", 0.4787, 0.0081, 0.9607], ["O", 0.1646, 0.6232, 0.7931], ["Sc", 0.6667, 0.9316, 0.8026], ["Sc", 0.3664, 0.4829, 0.8715], ["O", 0.5454, 0.5282, 0.7501], ["Si", 0.671, 0.5642, 0.8991], ["O", 0.0062, 0.9874, 0.965], ["Sc", 0.4605, 0.4015, 0.7136], ["Si", 0.0116, 0.7199, 0.8983], ["O", 0.3579, 0.1982, 0.9611], ["O", 0.1003, 0.3565, 0.7919], ["O", 0.3614, 0.6566, 0.6452], ["O", 0.6683, 0.3422, 0.6442], ["Si", 0.6596, 0.8398, 0.9267], ["O", 0.0019, 0.47, 0.7464], ["Si", 0.836, 0.913, 0.6687], ["Sc", 0.4676, 0.7071, 0.7411], ["O", 0.3136, 0.6788, 0.9614], ["Si", 0.2513, 0.9134, 0.8614], ["O", 0.1887, 0.851, 0.6456], ["Sc", 0.3468, 0.8357, 0.9316], ["Sc", 0.0662, 0.4187, 0.6726], ["O", 0.4515, 0.8895, 0.742], ["Si", 0.2644, 0.2088, 0.8398], ["Si", 0.3336, 0.9911, 0.6587], ["O", 0.5561, 0.4081, 0.9143], ["O", 0.3353, 0.1374, 0.6466], ["O", 0.7605, 0.8039, 0.7509], ["O", 0.5449, 0.2542, 0.8043], ["O", 0.2744, 0.0356, 0.769], ["O", 0.8751, 0.3076, 0.6962], ["O", 0.0533, 0.934, 0.7316], ["O", 0.6693, 0.841, 0.9623], ["O", 0.4978, 0.515, 0.9651], ["Si", 0.4732, 0.9467, 0.7084], ["O", 0.9758, 0.2983, 0.916], ["O", 0.6867, 0.1735, 0.9144], ["Si", 0.3687, 0.6488, 0.6807], ["O", 0.4359, 0.5635, 0.6991], ["O", 0.6798, 0.7102, 0.9131], ["O", 0.4831, 0.8109, 0.6932], ["O", 0.3594, 0.9585, 0.889], ["Si", 0.8627, 0.3666, 0.8404], ["Si", 0.6684, 0.4819, 0.659], ["O", 0.1112, 0.1579, 0.7631], ["O", 0.3021, 0.206, 0.7226], ["O", 0.8084, 0.1668, 0.6463], ["O", 0.2675, 0.8103, 0.8346], ["O", 0.8645, 0.6978, 0.965], ["O", 0.8383, 0.802, 0.6935], ["O", 0.5191, 0.8382, 0.9124], ["O", 0.4765, 0.9935, 0.6443], ["O", 0.125, 0.6706, 0.9103], ["O", 0.8301, 0.3382, 0.8037], ["Sc", 0.1227, 0.4839, 0.9342], ["O", 0.3847, 0.3643, 0.8223], ["Si", 0.0079, 0.8444, 0.9535], ["Si", 0.7075, 0.6335, 0.763], ["Si", 0.1838, 0.6295, 0.8292], ["O", 0.2104, 0.589, 0.6941], ["O", 0.6225, 0.0909, 0.6985], ["O", 0.8229, 0.1547, 0.964], ["O", 0.8335, 0.0352, 0.6903], ["Sc", 0.3565, 0.3765, 0.9395], ["Sc", 0.6194, 0.4508, 0.8293], ["O", 0.7888, 0.0051, 0.9137], ["O", 0.5877, 0.5482, 0.8662], ["O", 0.1566, 0.3361, 0.6472]]}, "definitions": "The barrier for holes is the channel's valence edge less the insulator's, and that for electrons is the insulator's conduction edge less the channel's. By our own rule, the glass's valence edge passes over one filled level for every 20 anions, which in oxides usually puts it 0.2 to 0.7 eV under the highest, and with nitrogen can put it further. Its conduction edge passes over up to as many empty levels that are spread over fewer than ten atoms.", "notes_on_the_results": {"known_limit": "Against 12 measured cases on GaN and SiC, ten of this method's conduction edges were within about 0.8 eV, as often high as low. MgO's was about 3 eV too low, and that of an oxide of Al and Ti 1.5 eV too high. So a change in the barrier for electrons between insulators was no better than predicting none. "}, "run_times": ["r²SCAN and HSE06 on the channel's crystal (8 atoms): 8 s on 16 vCPUs (Intel Xeon).", "melt, quench and vibrations of the glass with PET-MAD, 6 runs (112 atoms): 978 to 3,005 s each on 4 vCPUs (AMD EPYC, Intel Xeon).", "r²SCAN relaxation of the glass in the DFT code, 6 runs (112 atoms): 117 to 459 s each on 16 vCPUs (AMD EPYC).", "levels of the glass in the DFT code, once with HSE06 and twice with dielectric-dependent PBE0, 6 runs (112 atoms): 226 to 379 s each on 16 vCPUs (AMD EPYC, Intel Xeon).", "melt and quench of the insulator on the channel with PET-MAD, 10 runs (278 atoms): 694 to 3,382 s each on 16 vCPUs (AMD EPYC, Intel Xeon).", "r²SCAN relaxation of the stack in the DFT code, 10 runs (374 atoms): 132 to 309 s each on 16 vCPUs (AMD EPYC, Intel Xeon)."]}